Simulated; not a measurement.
{"formula": "BaPd(IO3)4", "space_group": "P1", "property": "Seebeck coefficient against doping and temperature", "of": {"carriers": "holes"}, "method": {"name": "Boltzmann equation at a constant relaxation time, on HSE06's bands with spin–orbit coupling, as our own script fitted them to its levels and r²SCAN's", "program": "The DFT code and BoltzTraP2 26.3.1", "known_error": "In our only tests with gaps over 1 eV in r²SCAN, on three oxides and TiCoSb, whose gaps reach 2.2 eV, it fell short of all 14 measured coefficients, typically by a third."}, "notes": ["BoltzTraP2 interpolated the bands from 334 k-points that symmetry leaves distinct, and misses further points near the edges by about 2 meV.", "Each mass is that of one parabolic band with as many holes and the same conductivity or Seebeck coefficient.", "The values without an axis are for grains of all orientations side by side. In so low a symmetry the axes are the conductivity's principal ones, which are found anew at each doping and temperature.", "While one sign of carrier conducts, the coefficient depends on how the relaxation time changes with energy, and not on its length. The second set of values has scattering in proportion to the density of states, which in doped crystals missed measurements by more, nearly always falling short, and sometimes had the wrong sign.", "Doping only moves the Fermi level in the static crystal's bands, which is crude at 10²¹ per cm³. Phonon drag and polarons are left out, and whether the crystal can be so doped or so heated isn't calculated.", "The remaining notes are on the crystal's structure and ground state.", "In our tests on compounds of Rh, Ir, Pd, Pt or Au with oxygen or a halogen, the gap in r²SCAN was typically 30 to 50% narrower than HSE06's, which may itself be too wide."], "caution": "Some of these results are doubtful; see the notes after them.", "structure": {"cell": {"a": 5.835, "b": 7.374, "c": 8.109, "alpha": 105.35, "beta": 94.36, "gamma": 112.66}, "sites": [["Ba", "1a", 0.0008, 0.0003, 0.0003], ["Pd", "1a", 0.2191, 0.9977, 0.4747], ["I", "1a", 0.3011, 0.6928, 0.6898], ["I", "1a", 0.3075, 0.6432, 0.1739], ["I", "1a", 0.6111, 0.3441, 0.848], ["I", "1a", 0.6823, 0.308, 0.3425], ["O", "1a", 0.0326, 0.3955, 0.0943], ["O", "1a", 0.0801, 0.7809, 0.5928], ["O", "1a", 0.111, 0.7894, 0.2356], ["O", "1a", 0.1692, 0.697, 0.8862], ["O", "1a", 0.2919, 0.2109, 0.7066], ["O", "1a", 0.3401, 0.2131, 0.3528], ["O", "1a", 0.424, 0.6436, 0.3865], ["O", "1a", 0.483, 0.3109, 0.0417], ["O", "1a", 0.5765, 0.9396, 0.774], ["O", "1a", 0.6306, 0.6018, 0.8781], ["O", "1a", 0.688, 0.0639, 0.2283], ["O", "1a", 0.8121, 0.3393, 0.5637]], "relaxed_in": "r²SCAN", "starting_structure": "a measured one from the Crystallography Open Database"}, "values": {"net_doping_per_cm3": [1e+18, 1e+19, 1e+20, 1e+21], "seebeck_coefficient_microvolt_per_K": {"300 K": [768, 570, 371, 172], "600 K": [802, 604, 405, 203], "900 K": [815, 616, 417, 215]}, "seebeck_coefficient_with_scattering_by_density_of_states_microvolt_per_K": {"300 K": [750, 552, 355, 170], "600 K": [803, 604, 406, 206], "900 K": [817, 619, 420, 218]}, "seebeck_coefficient_by_axis_microvolt_per_K": {"best conducting": {"300 K": [762, 564, 365, 162], "600 K": [788, 589, 390, 187], "900 K": [801, 603, 404, 201]}, "second": {"300 K": [776, 578, 379, 179], "600 K": [854, 656, 458, 260], "900 K": [856, 658, 459, 255]}, "third": {"300 K": [794, 596, 400, 219], "600 K": [804, 606, 407, 199], "900 K": [806, 608, 409, 205]}}, "conductivity_over_relaxation_time_1e18_per_ohm_m_s": {"300 K": [0.0017, 0.017, 0.17, 1.5], "600 K": [0.0011, 0.011, 0.11, 1.0], "900 K": [0.00083, 0.0083, 0.083, 0.77]}, "conductivity_over_relaxation_time_by_axis_1e18_per_ohm_m_s": {"best conducting": {"300 K": [0.0038, 0.038, 0.37, 3.3], "600 K": [0.0023, 0.023, 0.22, 2.0], "900 K": [0.0016, 0.016, 0.15, 1.4]}, "second": {"300 K": [0.0008, 0.008, 0.079, 0.73], "600 K": [0.00061, 0.0061, 0.061, 0.61], "900 K": [0.00057, 0.0057, 0.057, 0.56]}, "third": {"300 K": [0.00059, 0.0059, 0.058, 0.53], "600 K": [0.00051, 0.0051, 0.051, 0.47], "900 K": [0.00037, 0.0037, 0.036, 0.34]}}, "fermi_level_below_the_valence_band_top_eV": {"300 K": [-0.18, -0.12, -0.06, 0.0], "600 K": [-0.41, -0.29, -0.17, -0.04], "900 K": [-0.65, -0.47, -0.29, -0.1]}, "conductivity_mass_in_electron_masses": {"300 K": [16, 16, 17, 18], "600 K": [25, 25, 25, 27], "900 K": [34, 34, 34, 37]}, "seebeck_mass_in_electron_masses": {"300 K": [8.4, 8.4, 8.3, 7.5], "600 K": [5.5, 5.5, 5.4, 4.9], "900 K": [4.0, 4.0, 4.0, 3.6]}, "highest_power_factor_over_relaxation_time_1e10_W_per_m_K2_s": {"300 K": 4.6, "600 K": 4.3, "900 K": 3.6}, "doping_at_that_power_factor_per_cm3": {"300 K": 8e+20, "600 K": 1e+21, "900 K": 1e+21}, "seebeck_coefficient_at_that_power_factor_microvolt_per_K": {"300 K": 192, "600 K": 203, "900 K": 215}, "gap_of_these_bands_eV": 3.75}, "ground_state": {"method": "r²SCAN", "program": "dft", "energy_above_hull_meV_per_atom": 0, "magnetic_order": "none"}, "notes_on_the_results": {"notes": ["The holes are so heavy that they may hop rather than move in bands, which the calculation assumes.", "The bands are r²SCAN's, corrected by a fit to HSE06's own levels at 52 k-points. Near the edges the fit misses a point that is left out of it by about 7 meV, on average.", "The bands have a gap of 3.75 eV, against a gap of 2.29 eV in r²SCAN with spin–orbit coupling.", "Within 0.3 eV of their top, the valence bands have maxima at the zone-boundary point k = (0, 0, 0.5) (one valley) and at the zone-boundary point k = (0, 0, 0.5) (one valley, 0.10 eV lower). Here k is in the reciprocal axes of the conventional cell. Near the valence band's top the fit misses one of HSE06's own levels by 33 meV, so a valley there may be only the fit's, and the holes' masses and coefficients may be well off. Valleys with a barrier of under 15 meV between them count as one.", "The highest power factor is sought among the dopings of 10¹⁷ to 10²¹ per cm³ that give the coefficient the carriers' own sign, and leave the Fermi level within 0.5 eV of the gap. At 600 and 900 K it is still rising at one of those limits."]}, "run_times": {"this_property": ["r²SCAN+SOC single point with band energies, 7 runs (18 atoms, 36 k-points): from 23 s (bands at 10 k-points) to 77 s (bands at 78 k-points) on 16 vCPUs (AMD EPYC), summing to 7.0 min.", "Gaussian-process model of a hybrid's correction to the bands, 4 runs: 3 to 4 s each on 4 vCPUs (Intel Xeon), summing to 14 s.", "HSE06+SOC single point with band energies, 4 runs (18 atoms, 18 k-points, light settings): from 1.7 min (bands at 9 k-points) to 2.5 min (bands at 12 k-points) on 32 vCPUs (AMD EPYC), summing to 8.6 min.", "BoltzTraP2, band interpolation and Boltzmann transport (18 atoms, 24 bands, 334 irreducible k-points): 6 s on 4 vCPUs (Intel Xeon).", "BoltzTraP2, band interpolation and search for valleys (18 atoms, 24 bands, 334 irreducible k-points): 2 s on 4 vCPUs (Intel Xeon).", "Together these used 6.5 vCPU-hours."]}}